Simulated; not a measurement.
{"step": "SiH3CH3* → CH3* + SiH3*", "covered_by": "iPr-dad*, 1 in the cell, or 0.7 a nm²", "abbreviations": {"iPr-dad": "1,4-diisopropyl-1,4-diazabutadiene, C8H16N2"}, "face": "CoSi₂(111)", "about": "Part of a network of reactions for the thermal atomic layer deposition of CoSi2 on itself. The slab was cut from the crystal at rev-vdW-DF2's lattice (a = 5.349 Å), and is 10.7 Å thick, with its lowest 50% of atoms held and Si outermost. In rev-vdW-DF2 it had the lowest surface energy of 18 endings of 9 low-index faces that aren't polar, each in its smallest cell, at chemical potentials midway between those of the film's equilibria with its two neighbouring solids. In rev-vdW-DF2's tests of this slab with Cl, CO and an adatom, a finer k-mesh than the energies' moved an energy of adsorption by up to 0.02 eV (1.6%), a wider cell (where the site was the same) by 0.01 eV (1.2%), and more held layers by 0.09 eV (7.5%), where the percentages are of those energies' mean size.", "method": "Plane-wave PAW DFT in our DFT code. rev-vdW-DF2 made the structures and vibrations, from starts that learned potentials proposed, and r²SCAN+rVV10, optB88-vdW and RPBE are single points on those structures. optB88-vdW is close kin to rev-vdW-DF2, so their agreement shows little. RPBE has no dispersion, so it binds large fragments too weakly, to the slab and to each other. A star marks what is adsorbed. Energies are electronic, with no zero-point energy unless they say so. PET-MAD ran with D3 dispersion. The slab is Co48Si96, with its lowest 72 atoms held, in a cell of 1.49 nm² by 30 Å, with a dipole correction. Its k-mesh is 2×2 shifted for structures and 3×3 shifted for energies, which are extrapolated from a Gaussian smearing of 0.2 eV. Each energy had a search for lower electronic states. rev-vdW-DF2's also tested for a magnet, and the other methods have spin only where it found one. In a bond or a structure the slab's atoms are marked (s) and the layer's (l), and z is from the slab's highest atom under the layer alone. Atoms count as bonded within 1.22 times the sum of their covalent radii plus 0.1 Å, and hollows of different stacking aren't told apart. Wavenumbers are with the slab held still, so by the reduced mass the stretch of a bond to one of its atoms is too low, by up to about half where that atom is much the lighter. The layer is held still too, so the stretch of a heavy atom's bond to one of its light atoms can be several times too low. The layer's copies are spectators, and whatever the equation names is added to them. Every structure has that same count, which stay whole on the slab but are arranged anew, and its energy is taken against the layer alone, as its own search arranged it, which needn't be the lowest way. What is added can squeeze the spectators into the rest of a small cell, which can cost more than on a wide face at this coverage. Only a metal atom that is added, bare or in a complex, may bond to spectators, and not if one of its ligands is their like. Any other bond to one counts as another species, and so as another step. Whether such a layer would form, or last at a process's temperature, isn't tested here. Each reactant and product is at its lowest found, in a cell of its own with the whole layer. But SiH3CH3* was sought by landing the free molecule, so a lower form may lie behind a barrier. A path may pass through such a form, and the values still count from the given one.", "the_layer_alone_in_rev-vdW-DF2": {"copies_by_their_bonds": {"N to 1 Co and 1 Si (×2)": 1}}, "search": "The learned potential PET-MAD began 18 scans and 40 guesses with the bonds half made, tried tops in 112 further arrangements of the spectators, and refined the lowest. DFT tried 3 of its lowest paths, and a lower one may exist. Moves between sites, of the spectators too, are taken to be faster than the step.", "known_errors": ["Against 15 barriers of small molecules on Ru, Rh, Ir and NiAl, derived from measurements (three are those of functionals that match molecular beams, one of them RPBE), the mean absolute error was 0.41 eV (46% of the mean size) in rev-vdW-DF2, 0.50 (55%) in r²SCAN+rVV10, 0.35 (39%) in optB88-vdW and 0.16 (18%) in RPBE. On average rev-vdW-DF2 put the 7 from the gas 0.56 eV (77%) too low, the 5 splittings on the surface 0.29 eV (31%) too low and the 3 recombinations 0.28 eV (22%) too high. In rev-vdW-DF2, 29 differences between them of over 0.2 eV (0.87 on average) were 58% off, and 86% had the right sign. So rev-vdW-DF2 missed our pass mark (0.2 eV and 25%, with differences under 50% off and 85% right in sign). RPBE met it. Trends between faces are barely tested. No measured case had a halogen, a precursor or a large ligand, or was on Mo or a silicide.", "That check is of clean faces. Among spectators only two values were checked, water's binding among O on Ru and CO's barrier to burning among O on Rh (with 0.44 of a layer, against the measured 0.5), and the mean absolute error was 0.18 eV (20% of the mean size) in rev-vdW-DF2, 0.33 (37%) in r²SCAN+rVV10, 0.18 (21%) in optB88-vdW and 0.27 (30%) in RPBE. These are too few for a pass.", "A lower arrangement may exist. A fragment that is no step's reactant has seldom had such a start.", "Of 161 random states and tops on covered faces, a search twice as long from another seed found one lower by over 0.1 eV for 29 (18%), by 1.12 eV at most, and only a higher one for 25. It found one for 1 of the 2 that had none.", "In 14 random cases with no spin in the narrower cells, VASP's r²SCAN+rVV10 gave the saddles' heights over their two ends within 0.008 eV of this program's on average (1.0% of their mean size), and 0.04 eV at worst."], "outcome": "The top is a saddle that was converged on DFT's forces, with a negative curvature along its mode. DFT relaxations from its two sides gave the structures before and after it. Those could stop at 0.05 eV/Å, so either may be a shelf and no true minimum.", "top_above_the_reactants_eV": {"covered": {"rev-vdW-DF2": 1.92, "r²SCAN+rVV10": 1.92, "optB88-vdW": 2.02, "RPBE": 2.21, "range": "0.29 eV, 14% of their mean size (0.10 eV without RPBE)"}, "clean": {"rev-vdW-DF2": 1.71, "r²SCAN+rVV10": 1.65, "optB88-vdW": 1.8, "RPBE": 1.96}}, "top_above_the_free_molecule_eV": {"covered": {"rev-vdW-DF2": 1.55, "r²SCAN+rVV10": 1.56, "optB88-vdW": 1.56, "RPBE": 2.37, "range": "0.82 eV, 47% of their mean size (0.01 eV without RPBE)", "signs": "agree"}, "clean": {"rev-vdW-DF2": 1.43, "r²SCAN+rVV10": 1.37, "optB88-vdW": 1.46, "RPBE": 2.1}}, "top_above_the_products_eV": {"covered": {"rev-vdW-DF2": 2.67, "r²SCAN+rVV10": 2.92, "optB88-vdW": 2.64, "RPBE": 2.69, "range": "0.28 eV, 10% of their mean size (0.28 eV without RPBE)"}, "clean": {"rev-vdW-DF2": 2.44, "r²SCAN+rVV10": 2.64, "optB88-vdW": 2.41, "RPBE": 2.41}}, "reaction_energy_eV": {"covered": {"rev-vdW-DF2": -0.75, "r²SCAN+rVV10": -1.0, "optB88-vdW": -0.62, "RPBE": -0.48, "range": "0.52 eV, 73% of their mean size (0.38 eV without RPBE)", "signs": "agree"}, "clean": {"rev-vdW-DF2": -0.74, "r²SCAN+rVV10": -0.99, "optB88-vdW": -0.61, "RPBE": -0.44}}, "rise_of_the_top_from_the_clean_face_eV": {"rev-vdW-DF2": 0.12, "r²SCAN+rVV10": 0.18, "optB88-vdW": 0.1, "RPBE": 0.27, "range": "0.17 eV, 101% of their mean size (0.08 eV without RPBE)", "signs": "agree"}, "rates": {"about": "By transition-state theory, at kT/h over the highest in free energy of the top and the two sides, with no tunnelling, diffusion or count of equivalent paths. Where two fragments meet, a constant is per site, and is to be multiplied by both coverages. The adsorbate's atoms vibrate harmonically on a rigid slab, with imaginary modes and those under 50 cm⁻¹ raised to that, which understates the entropy of what is loosely bound. They leave out the layer's own vibrations and the entropy of its arrangements.", "°C": [200, 300, 400], "forward": {"rev-vdW-DF2_zero_point_change_to_the_top_eV": -0.06, "rev-vdW-DF2_prefactor_over_the_top_at_300_°C_per_s": "2.5e+11", "log10_rate_constant_per_s": {"rev-vdW-DF2": [-8.5, -5.0, -2.6], "r²SCAN+rVV10": [-8.5, -5.0, -2.6], "optB88-vdW": [-9.6, -5.9, -3.3], "RPBE": [-11.6, -7.6, -4.7], "range": [3.1, 2.6, 2.1], "range_without_RPBE": [1.1, 0.9, 0.7]}}, "backward": {"rev-vdW-DF2_zero_point_change_to_the_top_eV": -0.03, "rev-vdW-DF2_prefactor_over_the_top_at_300_°C_per_s": "9.7e+12", "log10_rate_constant_per_s": {"rev-vdW-DF2": [-15.2, -10.2, -6.7], "r²SCAN+rVV10": [-17.9, -12.4, -8.6], "optB88-vdW": [-14.8, -10.0, -6.5], "RPBE": [-15.4, -10.4, -6.9], "range": [3.1, 2.4, 2.1], "range_without_RPBE": [3.1, 2.4, 2.1]}}, "from_the_gas": {"about": "Of an ideal gas that is trapped at every collision, and then either leaves or takes this step, on 15 sites a nm². It assumes a free way to where the path begins, which may be a ready hole in the layer, so the real chance may be orders of magnitude lower.", "collisions_per_site_and_s_at_10_Pa": [12000.0, 11000.0, 10000.0], "log10_chance_per_collision_if_the_way_in_is_free": {"rev-vdW-DF2": [-19.8, -16.9, -14.7], "r²SCAN+rVV10": [-19.9, -16.9, -14.7], "optB88-vdW": [-19.9, -16.9, -14.7], "RPBE": [-28.5, -24.0, -20.8], "range": [8.7, 7.1, 6.1], "range_without_RPBE": [0.1, 0.0, 0.0]}}}, "in_rev-vdW-DF2": {"apart": {"SiH3CH3*": "it lies clear of the slab", "CH3*": "C to 1 Si", "SiH3*": "Si to 1 Co and 3 Si"}, "along_the_path": {"before": {"eV_against_the_top_on_the_structures_mesh": -1.89, "parting_C1–Si5_Å": 1.88, "bonded": "it lies clear of the slab"}, "top": {"eV_against_the_top_on_the_structures_mesh": 0.0, "parting_C1–Si5_Å": 2.31, "bonded": "C to 1 Si; Si to 1 Si"}, "after": {"eV_against_the_top_on_the_structures_mesh": -1.89, "parting_C1–Si5_Å": 3.82, "bonded": "C to 1 Si; Si to 1 Si"}}, "at_the_top": {"bonds_to_the_slab_Å": {"C1–Si(s)": [2.16], "Si5–Si(s)": [2.88]}, "own_bonds_Å": {"C1–H2": 1.09, "C1–H3": 1.09, "C1–H4": 1.1, "C1–Si5": 2.31, "Si5–H6": 1.5, "Si5–H7": 1.5, "Si5–H8": 1.5}, "bader_charge_e": -0.13, "bader_charges_e": {"C1": -0.63, "H2": 0.07, "H3": 0.04, "H4": 0.09, "Si5": 2.23, "H6": -0.64, "H7": -0.64, "H8": -0.66}, "work_function_eV": {"the_layer_alone": 4.18, "with_it": 4.02}, "wavenumbers_cm-1": "514i 49 83 141 159 206 274 353 445 528 688 795 859 885 936 970 1210 1367 2082 2097 2144 2886 3072 3095", "to_the_nearest_spectators_Å": ["H3–H(l) 2.09"], "structure_Å": "C1 0.00 0.00 1.95; H2 -1.08 -0.15 1.83; H3 0.31 0.57 2.83; H4 0.76 -0.67 1.53; Si5 -0.53 -2.11 2.71; H6 -1.90 -2.64 2.40; H7 0.55 -3.13 2.86; H8 -0.65 -1.47 4.07; Si(s) 0.08 0.96 0.02; Si(s) 0.00 -2.73 -0.05; H(l) -0.04 2.63 2.93"}}, "notes": ["Some of the clean face's values are from a cell of another width.", "In RPBE the reactant lies above the free molecule at this structure, so barriers and rates from that state mean little there."], "run_times": ["a search for a fragment's layers with the learned potential PET-MAD (274 atoms): 5,647 s on 16 vCPUs (AMD EPYC).", "anneals by molecular dynamics, and relaxations with a learned potential, and not DFT (170 atoms): 119 s on one shared H100.", "relaxations with a learned potential, and not DFT (170 atoms): 2 s on one shared H100.", "rev-vdW-DF2 relaxation of a slab in our DFT code, 5 runs (170 atoms): 358 to 687 s each on 16 vCPUs (AMD EPYC).", "rev-vdW-DF2 single point on a slab in our DFT code, with a search for lower electronic states, 4 runs (170 to 178 atoms): 105 to 1,217 s each on 16 vCPUs (AMD EPYC, Intel Xeon).", "a search for a fragment's poses with the learned potential PET-MAD (152 atoms): 346 s on 16 vCPUs (Intel Xeon).", "a search for a step's saddles with the learned potential PET-MAD, 2 runs (152 to 178 atoms): 3,163 to 6,424 s each on 16 vCPUs (AMD EPYC, Intel Xeon).", "a search for a fragment's poses among spectators with the learned potential PET-MAD (178 atoms): 758 s on 16 vCPUs (Intel Xeon).", "rev-vdW-DF2 search for a saddle and its ends in our DFT code, with the learned potential PET-MAD choosing the steps (178 atoms): 1,933 s on 16 vCPUs (AMD EPYC).", "r²SCAN+rVV10 single point on a slab in our DFT code, with a search for lower electronic states, 2 runs (170 to 178 atoms): 313 to 330 s each on 16 vCPUs (AMD EPYC).", "optB88-vdW single point on a slab in our DFT code, with a search for lower electronic states, 2 runs (170 to 178 atoms): 367 to 552 s each on 16 vCPUs (Intel Xeon).", "RPBE single point on a slab in our DFT code, with a search for lower electronic states, 2 runs (170 to 178 atoms): 78 to 94 s each on 16 vCPUs (AMD EPYC).", "rev-vdW-DF2 force constants of an adsorbate by finite differences in our DFT code, 2 runs (178 atoms): 633 to 998 s each on 16 vCPUs (AMD EPYC)."]}